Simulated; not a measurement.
{"formula": "As2Te5", "space_group": "C2/m", "property": "Seebeck coefficient against doping and temperature", "of": {"carriers": "holes"}, "method": {"name": "Boltzmann equation at a constant relaxation time, on r²SCAN's bands with spin–orbit coupling and without rVV10", "program": "The DFT code and BoltzTraP2 26.3.1", "known_error": "In our tests on six undoped semimetals at 300 K, it had the wrong sign in four, and missed the measured coefficients by 9 to 177 μV/K. In later tests with the DFT code on ScAs and WSi₂, whose bands overlap by over 1 eV, it had the right signs, and missed their small coefficients by up to 7 μV/K. Our only test on a doped crystal whose bands overlap by over 0.1 eV in r²SCAN was Cu₃SbSe₄, which is really a semiconductor, and there it missed measured coefficients by up to 340 μV/K."}, "notes": ["BoltzTraP2 interpolated the bands from 705 k-points that symmetry leaves distinct, and misses further points near the edges by about 3 meV.", "Each mass is that of one parabolic band with as many holes and the same conductivity or Seebeck coefficient. Those are of the holes alone, and count the undoped crystal's own among them.", "The values without an axis are for grains of all orientations side by side. In so low a symmetry the axes are the conductivity's principal ones, which are found anew at each doping and temperature.", "While one sign of carrier conducts, the coefficient depends on how the relaxation time changes with energy, and not on its length. The second set of values has scattering in proportion to the density of states, which in doped crystals missed measurements by more, nearly always falling short, and sometimes had the wrong sign. Among undoped semimetals it had the measured sign in CoSi, NbP, NbAs, TaAs and ScAs, but on r²SCAN's bands not in Fe₂VAl.", "Doping only moves the Fermi level in the static crystal's bands, which is crude at 10²¹ per cm³. Phonon drag and polarons are left out, and whether the crystal can be so doped or so heated isn't calculated."], "caution": "Some of these results are doubtful; see the notes after them.", "structure": {"cell": {"a": 14.142, "b": 4.037, "c": 8.481, "beta": 115.83}, "sites": [["As", "4i", 0.2816, 0, 0.1531], ["Te", "2a", 0, 0, 0], ["Te", "4i", 0.2174, 0, 0.6366], ["Te", "4i", 0.5132, 0, 0.7489]], "relaxed_in": "r²SCAN+rVV10", "starting_structure": "a calculated one from the Open Quantum Materials Database"}, "values": {"net_doping_per_cm3": [1e+18, 1e+19, 1e+20, 1e+21], "seebeck_coefficient_microvolt_per_K": {"300 K": [15, 23, 62, 39], "600 K": [-3, 5, 62, 67], "900 K": [-27, -22, 18, 84]}, "seebeck_coefficient_with_scattering_by_density_of_states_microvolt_per_K": {"300 K": [10, 11, 2, 4], "600 K": [-11, -10, -6, -5], "900 K": [-28, -28, -23, -10]}, "seebeck_coefficient_by_axis_microvolt_per_K": {"best conducting": {"300 K": [23, 28, 53, 49], "600 K": [-26, -17, 57, 78], "900 K": [-53, -48, -1, 92]}, "second": {"300 K": [4, 15, 66, 28], "600 K": [13, 19, 62, 53], "900 K": [-8, -5, 30, 72]}, "third": {"300 K": [21, 29, 78, 32], "600 K": [36, 41, 79, 59], "900 K": [35, 38, 62, 85]}}, "conductivity_over_relaxation_time_1e18_per_ohm_m_s": {"300 K": [6.7, 6.9, 10, 40], "600 K": [10, 10, 12, 37], "900 K": [16, 16, 16, 34]}, "conductivity_over_relaxation_time_by_axis_1e18_per_ohm_m_s": {"best conducting": {"300 K": [8.9, 9.1, 13, 62], "600 K": [15, 15, 16, 57], "900 K": [25, 25, 24, 53]}, "second": {"300 K": [8.6, 8.7, 13, 43], "600 K": [12, 12, 14, 39], "900 K": [17, 17, 18, 36]}, "third": {"300 K": [2.8, 2.8, 4.5, 15], "600 K": [4.1, 4.1, 5.0, 14], "900 K": [5.7, 5.7, 6.2, 14]}}, "undoped_seebeck_coefficient_microvolt_per_K": {"300 K": 14, "600 K": -3, "900 K": -27}, "undoped_seebeck_coefficient_with_scattering_by_density_of_states_microvolt_per_K": {"300 K": 9, "600 K": -11, "900 K": -28}, "undoped_seebeck_coefficient_by_axis_microvolt_per_K": {"best conducting": {"300 K": 23, "600 K": -27, "900 K": -54}, "second": {"300 K": 3, "600 K": 13, "900 K": -9}, "third": {"300 K": 20, "600 K": 35, "900 K": 35}}, "undoped_conductivity_over_relaxation_time_1e18_per_ohm_m_s": {"300 K": 6.7, "600 K": 10, "900 K": 16}, "undoped_conductivity_over_relaxation_time_by_axis_1e18_per_ohm_m_s": {"best conducting": {"300 K": 8.8, "600 K": 15, "900 K": 25}, "second": {"300 K": 8.6, "600 K": 12, "900 K": 17}, "third": {"300 K": 2.8, "600 K": 4.1, "900 K": 5.7}}, "undoped_carriers_of_each_sign_per_cm3": {"300 K": 3.4e+19, "600 K": 6.7e+19, "900 K": 1.3e+20}, "fermi_level_below_the_valence_band_top_eV": {"300 K": [0.09, 0.1, 0.16, 0.34], "600 K": [0.09, 0.09, 0.14, 0.33], "900 K": [0.08, 0.08, 0.11, 0.3]}, "conductivity_mass_in_electron_masses": {"300 K": [0.22, 0.23, 0.3, 0.7], "600 K": [0.34, 0.35, 0.4, 0.77], "900 K": [0.51, 0.51, 0.54, 0.85]}, "seebeck_mass_in_electron_masses": {"300 K": [0.4, 0.42, 0.59, 1.3], "600 K": [0.63, 0.64, 0.75, 1.2], "900 K": [0.85, 0.86, 0.91, 1.1]}, "highest_power_factor_over_relaxation_time_1e10_W_per_m_K2_s": {"300 K": 7.7, "600 K": 19, "900 K": 24}, "doping_at_that_power_factor_per_cm3": {"300 K": 6e+20, "600 K": 6e+20, "900 K": 9e+20}, "seebeck_coefficient_at_that_power_factor_microvolt_per_K": {"300 K": 51, "600 K": 83, "900 K": 86}, "overlap_of_these_bands_eV": 0.15}, "ground_state": {"method": "r²SCAN+rVV10", "program": "dft", "energy_above_hull_meV_per_atom": 46, "magnetic_order": "none"}, "notes_on_the_results": {"notes": ["The undoped crystal's own electrons and holes change the coefficient by 10 μV/K or more up to 10²⁰ per cm³ at 300 K, up to 10²⁰ at 600 K and up to 10²¹ at 900 K, and the second set's often at heavier doping and lower temperature too. Those values, of which some even have their sign reversed, hang on the overlap, and on giving electrons and holes the same relaxation time. r²SCAN can close a real gap. HSE06 gives these bands no gap.", "The bands have an overlap of 0.15 eV, against an overlap of 0.12 eV without spin–orbit coupling. A narrow gap or an overlap can change much with the method, and these results with it.", "Within 0.3 eV of their top, the valence bands have maxima at a point near k = (0.24, 0, −0.25) (2 valleys). Here k is in the reciprocal axes of the conventional cell. Valleys with a barrier of under 15 meV between them count as one.", "If the real crystal has a gap, even HSE06 may leave it too narrow or closed, since the structure was relaxed without one, which can move the bonds that set it.", "The undoped values hang on the overlap, and the coefficient above all on the assumption that electrons and holes have the same relaxation time.", "The highest power factor is sought among the dopings of 10¹⁷ to 10²¹ per cm³ that give the coefficient the carriers' own sign, and leave the Fermi level within 0.5 eV of the overlap. At 300, 600 and 900 K its coefficient is under 100 μV/K in size, so the carriers' own conduction of heat would leave a poor thermoelectric.", "The remaining notes are on the crystal's structure and ground state.", "The crystal's relaxation moved far from the starting structure.", "The ground state's bands, in r²SCAN+rVV10, touch or overlap only slightly, and that functional can close a real gap."]}, "run_times": {"this_property": ["r²SCAN single point (7 atoms, 48 k-points): 7 s on 4 vCPUs (AMD EPYC).", "r²SCAN single point (7 atoms, 441 k-points): 11 s on 16 vCPUs (AMD EPYC).", "r²SCAN single point with band energies (7 atoms, 200 k-points, bands at 285 k-points): 14 s on 16 vCPUs (AMD EPYC).", "r²SCAN single point with band energies, 2 runs (7 atoms, 200 k-points): 15 s (bands at 30 k-points) and 16 s (bands at 16 k-points) on 4 vCPUs (AMD EPYC).", "r²SCAN+SOC single point with band energies, 4 runs (7 atoms, 240 k-points): from 27 s (bands at 58 k-points) to 53 s (bands at 263 k-points) on 16 vCPUs (AMD EPYC), summing to 2.7 min.", "BoltzTraP2, band interpolation and Boltzmann transport (7 atoms, 8 bands, 705 irreducible k-points): 27 s on 4 vCPUs (Intel Xeon).", "BoltzTraP2, band interpolation and search for valleys (7 atoms, 8 bands, 705 irreducible k-points): 22 s on 4 vCPUs (Intel Xeon).", "Together these used 56 vCPU-minutes."]}}